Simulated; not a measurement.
{"material": "amorphous Nb₂O₅", "defect": "Zr in place of Nb", "method": "These results are calculated by density functional theory, in the hybrid HSE06 unless a key names another functional. The film is modelled by 6 periodic cells, with no surface, which were chosen from 8 for a low energy and a wide gap. First the learned potential PET-MAD-S 1.6 quenched them from the melt at about 60 K/ps, with springs to keep hot anions from pairing. r²SCAN then aged each by keeping whichever of over 100 local disturbances lowered it, and r²SCAN+rVV10 relaxed it to zero stress. Plain r²SCAN then relaxed its atoms once more. Each site is a random Nb atom of a cell. The film only relaxes about the defect, and isn't melted or annealed with it, so an impurity that was there during growth may be bonded otherwise. Our plane-wave PAW DFT code relaxed each charge at fixed volume and spin, first in r²SCAN (500 eV) from distorted starts and from the neighbouring charges' structures, and then in HSE06 (450 eV) from the best of those, at Γ. Spin–orbit coupling and zero-point motion are left out. Charged cells have Kumagai and Oba's correction, and vertical levels that of Gake et al., both in our own code, with the film's dielectric constants from perturbation theory in r²SCAN, at Γ in one to three of its cells.", "known_error": "In our tests, mostly on vacancies, H and main-group guests in oxides and nitrides, a site's thermodynamic level in HSE06 moved by 0.05 eV in VASP at the same structures (root mean square), by 0.2 in a cell four times as large, and by 0.2 with 60% more starts, which moved a mean of six sites by 0.1. Most hardly moved, and a few by 1 eV or more. Those starts moved HSE06's vertical levels by 0.4 eV, and formation energies in both HSE06 and r²SCAN by 0.2, apart from two sites in Si₃N₄. Where we compared them, HSE06's gaps of such cells lay from about 1.5 eV under measured ones (SiO₂ and AlN) to about 1 over (Nb₂O₅), so whether a level near an edge is in a real film's gap isn't settled.", "check_against_measurements": "In HSE06, eleven vertical levels in amorphous oxides were 0.9 eV from measured absorption, photoemission and detrapping energies (root mean square), which misses our bar of 0.6, though an absorption also has the attraction that these leave out. The error in a change was 1.2 eV, against 2.1 for predicting none. HSE06's thermodynamic levels in two silicate glasses failed against redox potentials in melts: under 80% of pairs were in order, and changes were worse than predicting none. A melt compensates each charge and these cells don't, and the errors follow the defect's charge, by about 1 eV for each unit.", "warnings": ["Some of these results are doubtful; see the notes after them."], "definitions": "A level is the Fermi level at which two relaxed charges are equal in energy, whatever barrier lies between them. A vertical level keeps the atoms of its first charge, and has no attraction between electron and hole. Each method's edges are its own highest filled and lowest empty levels of the same cell with nothing added. They can be tail states, and they and the film's own traps can lie on the miscoordinated atoms that a fast quench leaves. U is the level at which a charge gains an electron less that at which it loses one. It is given only at sites where every carrier is on or beside the defect, and the spin on the Zr changes in both steps with no bond between anions made or broken, so its mean needn't be the difference of the mean levels. A carrier counts as spread if under about half of it lies in a sphere of 15 atoms' volume. So small a cell can't hold a shallow, hydrogen-like state. A state with no unpaired electron is spin-restricted. Each method has its own state of each charge, which is the lowest that it found, except that one with a spread carrier has to be 0.7 eV lower to count, and one with a carrier trapped elsewhere 0.5 eV. Charges that weren't tried can be lower, as the film itself can trap further carriers. A bond is any contact within 0.45 Å of the covalent radii's sum that no third atom bridges at over 80°. Formation energies have the Fermi level at the method's own valence edge, and exchange atoms with ω-Zr and bcc Nb. They leave out what the glass itself gained, where undoing the defect shows a gain. If the Zr held all the change, its formal valence would be the charge plus 5. An atom's spin or share is that in its Voronoi cell.", "charges_tried": ["0", "−1", "−2"], "site": "3 of 6", "place_angstrom": [6.0, 10.78, 8.37], "bonds_of_the_Nb_that_was_there_in_r2scan": "O at 1.82, O at 1.92, O at 1.95, O at 2.05, O at 2.11, O at 2.25 Å", "the_host_cells_atoms_by_number_of_bonds_in_r2scan": {"Nb": {"5": 15, "6": 15}, "O": {"1": 1, "2": 58, "3": 16}}, "structure_before_relaxing_made_from_the_r2scan_host": {"lattice_angstrom": [[11.75, 0.633, -0.668], [0.645, 11.845, -0.125], [-0.666, -0.126, 11.288]], "positions_angstrom": {"Nb1": [1.03, 0.92, 2.02], "Nb2": [6.25, 6.37, 5.54], "Nb3": [9.47, 6.59, 7.51], "Nb4": [0.09, 5.66, 10.86], "Nb5": [8.67, 11.7, 2.58], "Nb6": [3.38, 1.25, 7.48], "Nb7": [7.67, 9.99, 5.07], "Nb8": [1.45, 8.86, 9.73], "Nb9": [4.15, 7.57, 7.63], "Nb10": [0.58, 3.43, 3.97], "Nb11": [4.41, 10.89, 3.3], "Nb12": [10.33, 3.9, 0.17], "Nb13": [7.87, 1.0, 9.8], "Nb14": [3.02, 8.23, 1.45], "Nb15": [5.35, 5.57, 0.38], "Nb16": [8.55, 8.78, 1.17], "Nb17": [7.04, 7.08, 9.2], "Nb18": [11.42, 10.81, 0.43], "Nb19": [7.35, 1.25, 6.17], "Nb20": [3.65, 2.7, 1.83], "Nb21": [4.13, 3.24, 5.2], "Nb22": [2.99, 4.23, 8.83], "Nb23": [11.64, 7.61, 2.38], "Nb24": [9.48, 4.25, 5.51], "Nb25": [8.15, 5.89, 2.36], "Nb26": [5.71, 0.15, 0.56], "Nb27": [2.42, 10.56, 6.39], "Nb28": [11.21, 9.23, 5.81], "Nb29": [0.96, 0.78, 9.57], "O30": [3.59, 1.39, 5.61], "O31": [8.13, 5.75, 6.13], "O32": [9.82, 11.8, 10.52], "O33": [11.18, 2.21, 0.68], "O34": [1.4, 8.02, 2.43], "O35": [2.39, 2.18, 9.06], "O36": [2.99, 0.69, 2.69], "O37": [10.12, 4.75, 7.2], "O38": [0.55, 10.19, 6.32], "O39": [8.37, 9.8, 3.23], "O40": [4.38, 6.92, 1.26], "O41": [5.96, 10.76, 4.26], "O42": [0.61, 1.54, 3.81], "O43": [8.98, 5.08, 0.81], "O44": [5.41, 10.92, 1.61], "O45": [3.13, 9.54, 0.25], "O46": [1.53, 0.48, 7.44], "O47": [7.92, 1.45, 7.94], "O48": [4.5, 1.59, 0.55], "O49": [10.93, 4.51, 10.37], "O50": [11.27, 4.06, 4.86], "O51": [7.1, 8.36, 5.47], "O52": [9.52, 9.92, 5.86], "O53": [7.16, 11.25, 6.5], "O54": [5.01, 0.95, 8.31], "O55": [6.58, 4.9, 1.52], "O56": [6.75, 6.25, 3.79], "O57": [10.7, 7.01, 9.0], "O58": [3.63, 3.28, 7.21], "O59": [3.09, 8.11, 9.21], "O60": [2.89, 8.8, 6.75], "O61": [5.62, 6.55, 10.44], "O62": [-0.64, 1.27, 9.3], "O63": [8.01, 10.63, 0.9], "O64": [1.81, 2.95, 2.11], "O65": [8.24, 7.96, 7.9], "O66": [11.47, 8.71, 4.04], "O67": [10.56, 7.38, 6.26], "O68": [1.22, 10.91, 1.94], "O69": [9.6, 7.29, 2.31], "O70": [5.97, 2.27, 5.8], "O71": [6.38, 1.14, 10.79], "O72": [8.73, 2.6, 5.62], "O73": [1.8, 1.0, 0.18], "O74": [5.57, 8.88, 8.31], "O75": [5.22, 10.97, 10.11], "O76": [4.25, 11.04, 7.22], "O77": [11.06, 4.28, 2.01], "O78": [1.36, 7.1, 11.11], "O79": [8.55, 2.7, 10.36], "O80": [10.53, 9.32, 1.21], "O81": [6.77, 1.03, 2.1], "O82": [4.68, 2.9, 3.36], "O83": [1.67, 10.66, 9.24], "O84": [4.66, 7.4, 5.75], "O85": [0.39, 8.4, 8.26], "O86": [2.94, 10.87, 4.67], "O87": [5.23, 4.76, 5.5], "O88": [3.89, 9.15, 2.89], "O89": [11.77, 6.78, 0.6], "O90": [7.25, 7.58, 1.66], "O91": [7.82, 8.21, 10.68], "O92": [10.33, 11.96, 1.94], "O93": [0.59, 5.56, 3.88], "O94": [3.26, 5.87, 7.88], "O95": [4.34, 4.32, 10.01], "O96": [5.9, 6.48, 7.7], "O97": [8.22, 5.74, 9.12], "O98": [8.58, 12.06, 4.48], "O99": [3.9, 4.32, 1.0], "O100": [2.45, 3.8, 4.68], "O101": [8.96, 4.92, 3.73], "O102": [1.45, 4.71, 9.76], "O103": [7.69, 11.03, 9.02], "O104": [-0.15, 9.23, 11.01], "Zr105": [6.0, 10.78, 8.37]}}, "gap_in_hse06_ev": 4.45, "gap_in_r2scan_ev": 3.34, "levels": [{"charges": "0/−1", "above_valence_edge_in_hse06_ev": 1.37, "below_conduction_edge_in_hse06_ev": 3.07, "above_valence_edge_in_r2scan_ev": 0.61, "notes_on_hse06": ["Here the spin changes on the atoms beside the Zr, and hardly on the Zr itself."]}, {"charges": "−1/−2", "above_valence_edge_in_hse06_ev": 4.23, "below_conduction_edge_in_hse06_ev": 0.21, "above_valence_edge_in_r2scan_ev": 3.35, "notes_on_hse06": ["Here a carrier lies mainly on the film's atoms beyond the defect's first neighbours at charge −2, in a trap that the film has anyway or that the defect made."]}], "vertical_levels": [{"from_charge": "0", "to_charge": "−1", "above_valence_edge_in_hse06_ev": 3.23, "below_conduction_edge_in_hse06_ev": 1.21}], "states_in_hse06": [{"charge": "0", "unpaired_electrons": 1, "carriers": "on or beside the defect", "lowest_of_the_charges_tried_at_fermi_levels": "below 1.37 eV", "formation_energy_in_r2scan_ev": 0.04, "bonds_of_the_added_Zr": "O at 2.01, O at 2.06, O at 2.06, O at 2.10, O at 2.12, O at 2.19 Å", "atoms_with_most_spin": [{"atom": "O103", "spin": 0.91, "from_the_added_atom_angstrom": 2.1, "bonds": "Zr at 2.12, Nb at 2.19 Å"}], "other_minima": [{"uncorrected_energy_over_this_in_hse06_ev": 0.67, "unpaired_electrons": 1}], "unpaired_electrons_tried_in_either_method": [1], "starts": {"HSE06": 3, "r²SCAN": 9}, "largest_force_ev_per_angstrom": 0.016, "relaxed_positions_of_atoms_that_moved_over_0.15_angstrom": {"Nb13": [7.98, 1.13, 9.82], "O44": [5.55, 10.92, 1.69], "O54": [4.83, 0.95, 8.39], "O74": [5.45, 8.73, 8.32], "O75": [5.46, 10.82, 10.19], "O81": [6.91, 1.04, 2.03], "O99": [4.03, 4.19, 1.04], "O103": [7.88, 11.05, 8.96], "Zr105": [5.92, 10.74, 8.23]}}, {"charge": "−1", "unpaired_electrons": 0, "lowest_of_the_charges_tried_at_fermi_levels": "above 1.37 eV and below 4.23 eV", "formation_energy_in_r2scan_ev": 0.64, "correction_included_in_hse06_ev": 0.02, "bonds_of_the_added_Zr": "O at 2.01, O at 2.03, O at 2.08, O at 2.11, O at 2.11, O at 2.23 Å", "unpaired_electrons_tried_in_either_method": [0], "starts": {"HSE06": 1, "r²SCAN": 7}, "largest_force_ev_per_angstrom": 0.016, "relaxed_positions_of_atoms_that_moved_over_0.15_angstrom": {"O74": [5.49, 8.73, 8.38], "O103": [7.84, 11.1, 9.03]}}, {"charge": "−2", "unpaired_electrons": 1, "carriers": "some trapped elsewhere in the film", "lowest_of_the_charges_tried_at_fermi_levels": "above 4.23 eV", "formation_energy_in_r2scan_ev": 3.99, "correction_included_in_hse06_ev": 0.11, "bonds_of_the_added_Zr": "O at 2.01, O at 2.02, O at 2.08, O at 2.11, O at 2.12, O at 2.21 Å", "atoms_with_most_spin": [{"atom": "Nb7", "spin": 0.66, "from_the_added_atom_angstrom": 3.7, "bonds": "O at 1.78, O at 2.03, O at 2.04, O at 2.08, O at 2.09, O at 2.36 Å"}], "unpaired_electrons_tried_in_either_method": [1], "starts": {"HSE06": 2, "r²SCAN": 7}, "largest_force_ev_per_angstrom": 0.03, "relaxed_positions_of_atoms_that_moved_over_0.15_angstrom": {"O74": [5.51, 8.76, 8.39], "O103": [7.84, 11.12, 9.03]}}], "notes_on_the_results": {"warnings": ["A later check found that this learned potential's quench tends to leave Nb₂O₅ too open. We haven't tested how that affects the defects."]}}